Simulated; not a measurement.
{"formula": "C32H30Ag2N4O8", "space_group": "P-1", "property": "spin–orbit splittings at the band edges", "method": {"name": "r²SCAN with spin–orbit coupling", "program": "dft", "known_error": "In our tests on 11 semiconductors with no atom heavier than tellurium, r²SCAN's split-off energies were typically 5% under the measured ones (in Carrier and Wei, arXiv:cond-mat/0403409), while its gaps are usually too narrow, and its spin splittings have had only one test against measurement (Sakano et al., arXiv:1205.3005)."}, "notes": ["The bands, and so the gap, were made self-consistent with spin–orbit coupling, with no atom moved.", "The crystal has an inversion, which with time reversal keeps every level twofold, so no band's spins are split.", "Coordinates of k are in the reciprocal axes of the conventional cell.", "The remaining notes are on the crystal's structure and ground state.", "r²SCAN+rVV10 puts Cu's and Ag's filled d levels too high, so such a compound's gap is typically 0.6 to 1.1 eV too narrow, and can close."], "structure": {"cell": {"a": 6.877, "b": 9.302, "c": 11.355, "alpha": 89.28, "beta": 95.56, "gamma": 107.85}, "sites": [["Ag", "2i", 0.2567, 0.4823, 0.458], ["C", "2i", 0.1363, 0.3515, 0.0803], ["C", "2i", 0.1428, 0.3523, 0.2026], ["C", "2i", 0.1439, 0.3557, 0.8208], ["C", "2i", 0.1493, 0.3623, 0.6995], ["C", "2i", 0.2439, 0.9677, 0.3063], ["C", "2i", 0.2346, 0.4856, 0.891], ["C", "2i", 0.2373, 0.4819, 0.0213], ["C", "2i", 0.2854, 0.9926, 0.0903], ["C", "2i", 0.324, 0.6168, 0.7101], ["C", "2i", 0.3255, 0.6186, 0.8319], ["C", "2i", 0.3438, 0.601, 0.2139], ["C", "2i", 0.3429, 0.6086, 0.0923], ["C", "2i", 0.3073, 0.0055, 0.8735], ["C", "2i", 0.3725, 0.983, 0.2036], ["C", "2i", 0.3955, 0.9995, 0.9907], ["C", "2i", 0.4205, 0.0152, 0.779], ["O", "2i", 0.0086, 0.1696, 0.4524], ["O", "2i", 0.0757, 0.995, 0.2859], ["O", "2i", 0.3097, 0.9261, 0.4041], ["O", "2i", 0.4352, 0.2446, 0.5295], ["N", "2i", 0.2379, 0.4906, 0.6443], ["N", "2i", 0.245, 0.4753, 0.2691], ["H", "2i", 0.0116, 0.0892, 0.3977], ["H", "2i", 0.1081, 0.8729, 0.5007], ["H", "2i", 0.048, 0.2485, 0.0327], ["H", "2i", 0.0648, 0.2524, 0.2496], ["H", "2i", 0.071, 0.247, 0.8577], ["H", "2i", 0.0835, 0.2617, 0.6447], ["H", "2i", 0.1279, 0.9946, 0.078], ["H", "2i", 0.1482, 1.0026, 0.8568], ["H", "2i", 0.2888, 0.1965, 0.5082], ["H", "2i", 0.3953, 0.7179, 0.6622], ["H", "2i", 0.3981, 0.7249, 0.8787], ["H", "2i", 0.4284, 0.714, 0.0551], ["H", "2i", 0.428, 0.6968, 0.271], ["H", "2i", 0.3513, 0.0208, 0.6898], ["H", "2i", 0.5004, 0.8351, 0.4567]], "relaxed_in": "r²SCAN+rVV10", "starting_structure": "a measured one from the Crystallography Open Database"}, "values": {"r²SCAN_gap_without_the_coupling_eV": 1.64, "r²SCAN_gap_with_the_coupling_eV": 1.62, "valence_top_at": "near k = (0.02, 0, −0.44)", "conduction_bottom_at": "zone-boundary point k = (0, 0.5, 0)", "valence_spin_splitting_meV": 0, "valence_spin_splitting_coefficient_α_eV_Å": 0, "conduction_spin_splitting_meV": 0, "conduction_spin_splitting_coefficient_α_eV_Å": 0}, "ground_state": {"method": "r²SCAN+rVV10", "program": "dft", "energy_above_hull_meV_per_atom": 186, "magnetic_order": "none"}, "notes_on_the_results": {"notes": ["Without the coupling, neither edge is a threefold level that lies clear of the other bands, so no split-off energy is given.", "The remaining notes are on the crystal's structure and ground state.", "Its volume ends 7% smaller than in the measured structure from which it began. The calculation leaves out thermal and zero-point expansion."]}, "run_times": {"this_property": ["r²SCAN single point, 2 runs (76 atoms): 10 s (18 k-points) and 47 s (72 k-points) on 16 vCPUs (AMD EPYC).", "r²SCAN single point with band energies, 2 runs (76 atoms, 18 k-points): 32 s (bands at 62 k-points) and 49 s (bands at 95 k-points) on 16 vCPUs (AMD EPYC).", "r²SCAN+SOC single point with band energies (76 atoms, 18 k-points, with a search for the band edges over many further k-points): 38 s on 16 vCPUs (AMD EPYC).", "Together these used 47 vCPU-minutes."]}}